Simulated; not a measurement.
{"formula": "Mn3Sc3S8", "space_group": "C2/m", "property": "magnetic ordering temperature, exchange couplings and magnons", "method": {"name": "r²SCAN fit to collinear orders' energies, with a classical Monte Carlo", "program": "The DFT code and UppASD 6.0.2", "known_error": "On insulators in our tests, it came within a quarter of the measured ordering temperature for 8 of 17, and was mostly too high."}, "notes": ["These values belong to the calculated collinear order, which may well not be the real one, and another order would have others.", "The couplings are from the energies of collinear orders, with the relaxed crystal held. 22 runs were made, in cells of up to 56 atoms. The k-meshes have 16 to 32 points.", "The magnons are from linear spin-wave theory without anisotropy.", "The Curie–Weiss temperature is much rougher than an ordering temperature, and can have the wrong sign where couplings compete.", "A coupling's neighbours are the number of such pairs that an atom of its first site has, on average.", "For Cr, Mn, Fe and Ni, r²SCAN's couplings are about 1.2 to 2.2 times too strong (judging by Alaei et al., arXiv:2504.15764). Classical spins order too low, which partly hides that in the temperature.", "An element's sites are numbered as they come in the structure.", "The remaining notes are on the crystal's structure and ground state.", "r²SCAN can choose the wrong magnetic order, or give one to a crystal that really has none."], "caution": "Some of these results are doubtful; see the notes after them.", "values": {"neel_temperature_K": 122, "mean_field_temperature_K": 201, "curie_weiss_temperature_K": -16, "model_keeps_the_order": true, "magnon_bandwidth_meV": 54, "fastest_magnon_speed_km_per_s": 5.7, "slowest_magnon_speed_km_per_s": 3.7, "mean_spins_with_what_they_induce_μB": {"Mn1": 4.0, "Mn2": 5.0}, "chief_couplings": [{"pair": "Mn1–Mn2", "distance_Å": 4.32, "neighbours": 4, "spins": "parallel", "J_meV": 7.7}, {"pair": "Mn1–Mn2", "distance_Å": 4.46, "neighbours": 2, "spins": "opposed", "J_meV": -16.6}, {"pair": "Mn1–Mn2", "distance_Å": 6.92, "neighbours": 2, "spins": "parallel", "J_meV": -1.4}, {"pair": "Mn2–Mn2", "distance_Å": 4.48, "neighbours": 1, "spins": "parallel", "J_meV": -4.7}, {"pair": "Mn2–Mn2", "distance_Å": 4.52, "neighbours": 1, "spins": "opposed", "J_meV": -1.5}, {"pair": "Mn2–Mn2", "distance_Å": 7.33, "neighbours": 2, "spins": "opposed", "J_meV": -1.7}, {"pair": "Mn2–Mn2", "distance_Å": 7.46, "neighbours": 4, "spins": "parallel", "J_meV": -0.8}, {"pair": "Mn2–Mn2", "distance_Å": 7.48, "neighbours": 4, "spins": "opposed", "J_meV": -0.6}, {"pair": "Mn1–Mn1", "distance_Å": 7.46, "neighbours": 4, "spins": "parallel", "J_meV": 7.4}, {"pair": "Mn1–Mn1", "distance_Å": 7.48, "neighbours": 4, "spins": "opposed", "J_meV": 3.3}]}, "structure": {"cell": {"a": 12.965, "b": 7.386, "c": 7.326, "beta": 124.16}, "sites": [["Mn", "2a", 0, 0, 0], ["Mn", "4i", 0.3781, 0, 0.6303], ["Sc", "2c", 0, 0, 0.5], ["Sc", "4e", 0.25, 0.25, 0], ["S", "4i", 0.2391, 0, 0.7471], ["S", "4i", 0.2484, 0, 0.2389], ["S", "8j", 0.0077, 0.2315, 0.7713]], "relaxed_in": "r²SCAN", "starting_structure": "a calculated one from the Alexandria database"}, "ground_state": {"method": "r²SCAN", "program": "dft", "energy_above_hull_meV_per_atom": 22, "magnetic_order": "antiferromagnetic", "kind_of_order_is_decided_in_this_method": false}, "notes_on_the_results": {"notes": ["They are fitted to E = −Σ J e·e over pairs of unit vectors, so a positive J favours parallel spins. There are 16 couplings, out to 7.5 Å, which take in those of longer bonds. Of the couplings, 6 are too small to tell from none, and taken as none. The fit misses the energies by 0.92 meV per spin, where those energies span 54 meV per spin. So large a misfit could hide weak couplings that matter, so the results are rough.", "All of one atom's couplings add up to: Mn1 +77.7, Mn2 +29.7 meV. In such a sum each counts as positive where it favours this order. In the model, parallel spins lie 23 meV per spin above this order, with the structure held.", "In the model this order is stable against every small turn, so no spiral, canting or other order lies lower.", "With the same couplings, quantum spins that all had one S would have mean-field and Curie–Weiss temperatures (S + 1)/S times as large as these classical ones. But the model's moments differ in size, and if the real spins do too, no such factor holds.", "The remaining notes are on the crystal's structure and ground state.", "The crystal's relaxation began in space group R-3m with 14 atoms in the primitive cell, and didn't keep that symmetry.", "The magnetic order is undecided, since the lowest states are too close to rank with confidence.", "Against the structure on which the magnetic orders were first compared, the lowest one's relaxation strains the crystal by up to 2.0% and shifts atoms by up to 0.10 Å.", "Without a U, the gap in r²SCAN of a compound with moments on an open d shell can be several times too narrow."]}, "run_times": {"this_property": ["r²SCAN single point, 22 runs (spin-polarised): from 12 s (28 atoms, 32 k-points) to 45 s (56 atoms, 16 k-points) on 16 vCPUs (AMD EPYC), summing to 10 min.", "UppASD, classical Heisenberg Monte Carlo temperature scan with the model's ground state and spin waves (6 spins and 48 couplings per cell, supercells of some thousands of spins): 32 s on 16 vCPUs (AMD EPYC).", "Together these used 2.8 vCPU-hours."]}}